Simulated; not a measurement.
{"formula": "CsNdO2", "space_group": "P6_3/mmc", "property": "effective masses", "method": {"name": "r²SCAN without spin–orbit coupling or phonons, as the bare bands' conductivity masses, averaged over each edge's carriers at 300 K", "program": "Our DFT code and BoltzTraP2 26.3.1"}, "notes": ["A carrier's mass is the harmonic mean over directions.", "The distance to the next band is the least at one k-point, among the states within 0.1 eV of the edge.", "Real 4f levels, which are left out, can lie within the gap, and then take the place of a band edge.", "The remaining notes are on the crystal's structure and ground state.", "Nd is calculated as trivalent, with its 4f electrons held in the core, so their moment and levels are left out. Its PAW file is pslibrary's, regenerated with an added f projector that was set by agreement with VASP.", "The gap in r²SCAN is usually too narrow, but the 4f levels that are left out, above all Pr's and Tb's, can really lie inside a wide gap, and make the real one narrower still."], "caution": "Some of these results are doubtful; see the notes after them.", "structure": {"cell": {"a": 3.684, "c": 13.791}, "sites": [["Cs", "2c", "1/3", "2/3", 0.25], ["Nd", "2a", 0, 0, 0], ["O", "4f", "1/3", "2/3", 0.5855]], "relaxed_in": "r²SCAN", "starting_structure": "a measured one from the Crystallography Open Database"}, "values": {"electron_mass_mₑ": 0.52, "electron_masses_by_direction_mₑ": {"in the ab plane": 0.47, "along c": 0.67}, "electron_density_of_states_mass_mₑ": 1.2, "effective_density_of_conduction_states_at_300_K_per_cm3": 3.4e+19, "conduction_bottom_at": "M", "distance_to_the_next_conduction_band_eV": 0.49, "hole_mass_mₑ": 3.1, "hole_masses_by_direction_mₑ": {"in the ab plane": 3.8, "along c": 2.2}, "hole_density_of_states_mass_mₑ": 5.6, "effective_density_of_valence_states_at_300_K_per_cm3": 3.3e+20, "valence_top_at": "Γ", "distance_to_the_next_valence_band_eV": 0.0}, "ground_state": {"method": "r²SCAN", "program": "our DFT code", "energy_above_hull_meV_per_atom": 0, "magnetic_order_without_4f_moments": "none"}, "notes_on_the_results": {"notes": ["The remaining notes are on the crystal's structure and ground state.", "Only estimates put some other structures of this formula higher, so one may still be lower. They rest partly on a stored DFT result in VASP's r²SCAN, shifted by a fit to the scale of our DFT code's r²SCAN, and partly on a structure that a learned potential relaxed, and DFT didn't."], "on_the_method": {"known_error": "We have no test on bands as narrow as its holes', whose masses depend strongly on the functional, and whose real carriers often hop as small polarons."}}, "run_times": {"this_property": ["Our DFT code, r²SCAN single point with band energies, 2 runs (8 atoms, 72 k-points): 6 s (bands at 32 k-points) and 9 s (bands at 88 k-points) on 4 vCPUs (AMD EPYC).", "Our DFT code, r²SCAN single point with band energies, 4 runs (8 atoms, 72 k-points): from 5 s (bands at 248 k-points) to 9 s (bands at 320 k-points) on 16 vCPUs (AMD EPYC), summing to 29 s.", "BoltzTraP2, band interpolation and Boltzmann transport (8 atoms, 8 bands, 521 irreducible k-points): 35 s on 4 vCPUs (AMD EPYC).", "Together these used 11 vCPU-minutes."]}}